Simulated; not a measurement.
{"formula": "C26H22Cl2IrN6", "space_group": "P-1", "property": "Mössbauer parameters", "of": {"nucleus": "193Ir"}, "method": {"name": "r²SCAN+rVV10", "program": "our DFT code", "known_error": "In our tests its isomer shifts missed 7 measured ones by 0.12 mm/s on average, of a range of 2.5, but none was in an alloy."}, "notes": ["The parameters are for atoms at rest. They are calculated with harder PAW data than usual. Velocities are for the γ ray of 73 keV. The splitting has the sign of eQVzz, for the ground level's tabulated quadrupole moment Q of +751 mb (Stone, IAEA, INDC(NDS)-0833, 2021).", "The hyperfine field rests on the calculated magnetic order, leaves out its orbital and dipolar parts, which can be as large, and isn't given as a value. It has hardly been tested at this nucleus, and may be several times off.", "The isomer shift is against Ir metal, from the density at the nucleus by a straight line that is fitted to the measured shifts of 7 sites. So few sites make the known error itself unsure, and five of them are complex ions, which we calculated in salts of our own choice. We have compared this nucleus's splitting with measurement in only one oxide, where they agreed.", "Spin–orbit coupling is left out, which can move the gradients at and beside Ir. In our tests it moved some heavy elements' by next to nothing, and Bi's in Bi₂Se₃ by over half.", "The gradients are those of the magnetic state, whose order, uneven filling of the orbitals or slight distortion can give a site a gradient or an asymmetry that the structure's symmetry forbids.", "In our repeats, our DFT code's and VASP's largest splittings of this nucleus differed by over a quarter in 8 of 34 crystals.", "The remaining notes are on the crystal's structure and ground state.", "r²SCAN+rVV10 can choose the wrong magnetic order, or give one to a crystal that really has none."], "caution": "The crystal's structure or ground state is in some doubt; see the notes after the results.", "values": {"sites": {"Ir": {"isomer_shift_mm_per_s": -0.56, "contact_hyperfine_field_T": null}}}, "structure": {"cell": {"a": 6.078, "b": 10.412, "c": 10.894, "alpha": 67.32, "beta": 79.95, "gamma": 70.83}, "sites": [["Ir", "1a", 0, 0, 0], ["C", "2i", 0.0479, 0.1593, 0.1482], ["C", "2i", 0.0643, 0.2541, 0.3222], ["C", "2i", 0.1059, 0.2619, 0.1893], ["C", "2i", 0.1267, 0.3472, 0.3632], ["C", "2i", 0.2059, 0.3676, 0.0977], ["C", "2i", 0.2186, 0.2374, 0.7323], ["C", "2i", 0.2296, 0.4506, 0.2718], ["C", "2i", 0.2668, 0.4614, 0.1389], ["C", "2i", 0.2654, 0.0965, 0.7327], ["C", "2i", 0.3593, 0.3232, 0.6533], ["C", "2i", 0.4091, 0.8705, 0.4243], ["C", "2i", 0.4505, 0.043, 0.6527], ["C", "2i", 0.453, 0.7306, 0.4242], ["N", "2i", 0.0978, 0.9168, 0.7688], ["N", "2i", 0.1251, 0.0089, 0.8147], ["N", "2i", 0.1324, 0.1321, 0.0384], ["H", "2i", -0.0121, 0.1719, 0.3929], ["H", "2i", 0.07, 0.2787, 0.7915], ["H", "2i", 0.098, 0.338, 0.4669], ["H", "2i", 0.2327, 0.3786, -0.0064], ["H", "2i", 0.269, 0.1702, 0.9877], ["H", "2i", 0.2786, 0.5242, 0.3029], ["H", "2i", 0.2649, 0.9133, 0.4851], ["H", "2i", 0.3219, 0.4323, 0.6537], ["H", "2i", 0.3394, 0.5453, 0.0673], ["H", "2i", 0.3411, 0.6641, 0.4844], ["H", "2i", 0.4844, 0.9334, 0.6549], ["Cl", "2i", 0.3354, 0.8063, 0.0785]], "relaxed_in": "r²SCAN+rVV10", "starting_structure": "a measured one from the Crystallography Open Database"}, "ground_state": {"method": "r²SCAN+rVV10", "program": "our DFT code", "energy_above_hull_meV_per_atom": 247, "magnetic_order": "ferromagnetic", "kind_of_order_is_decided_in_this_method": false}, "notes_on_the_results": {"notes": ["At Ir the calculation gives a contact hyperfine field of −6.0 T, counted as positive along the crystal's net spin moment.", "By Löwdin's projections, Ir's d orbitals hold 7.37 electrons, and dxy + dx²−y² − (dxz + dyz)/2 − dz² is +0.09, with z along the axis of Vzz. These counts move charge from anions to cations, so they compare only between sites with like neighbours, and to about 0.03 electron. A positive imbalance makes Vzz more positive, but uneven p orbitals, which aren't counted, often outweigh it.", "The remaining notes are on the crystal's structure and ground state.", "Its volume ends 5% smaller than in the measured structure from which it began. The calculation leaves out thermal and zero-point expansion.", "The magnetic order is undecided, since no order with opposed spins was tried.", "In r²SCAN+rVV10, a gap as narrow as this crystal's is often half the real one, or less."]}, "run_times": {"this_property": ["Our DFT code, r²SCAN+rVV10 single point with electric field gradients (57 atoms, 72 k-points, spin-polarised, 800 eV cutoff): 4.5 min on 16 vCPUs (Intel Xeon).", "Our DFT code, r²SCAN+rVV10 single point (57 atoms, 72 k-points, spin-polarised): 1.9 min on 16 vCPUs (Intel Xeon).", "Together these used 1.7 vCPU-hours."]}}